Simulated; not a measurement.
{"material": "amorphous Ta₁O₁.₅₂N₀.₆₅ on 4H-SiC", "family": "amorphous insulators on GaN and silicon carbide", "design": {"channel": "4H-SiC", "host": "Ta", "guest": null, "share": 0.3, "nitrogen": 0.3}, "what": "one cell of amorphous Ta₁O₁.₅₂N₀.₆₅", "formula": "Ta31N21O46", "method": "Quenched from the melt with the learned potential PET-MAD, which also gave the vibrations, and relaxed with its cell in r²SCAN (our DFT code). The gap with vibrations is from one snapshot, so its difference from the gap at rest is noisy. A gap is at Γ. It passes over one filled level for every 20 anions, and up to as many empty ones that are spread over fewer than ten atoms. The optical permittivity is from r²SCAN in VASP.", "check_against_measurements": {"summary": "Barriers for holes were compared with 18 photoemission values from three groups, mostly of simple oxides on GaN. A change of insulator within one group's values was 0.63 eV off, against 1.03 eV for predicting no change, but among the metal oxides alone it was hardly better than predicting no change. Barriers for electrons failed the same check (1.6 eV off, no better than no change), and oxynitrides, the interface's own dipole and the other properties are unchecked.", "properties": {"barrier for holes": {"bar": "missed, with an error in a change of 0.63 eV, where 0.5 was allowed and predicting no change gives 1.03", "least_change_taken_as_resolved": "0.65 eV"}}, "failed": {"barrier for electrons": "an error in a change of 1.63 eV, against a bar of 0.50 and 1.60 for predicting no change"}}, "known_limit": "Against 12 measured cases on GaN and SiC, ten of this method's conduction edges were within about 0.8 eV, as often high as low. MgO's was about 3 eV too low, and that of an oxide of Al and Ti 1.5 eV too high. So a change in the barrier for electrons between insulators was no better than predicting none.", "caveats": ["By our own rule, a cell is partly crystallised if its cations' strongest Bragg peak is over half a perfect crystal's. Glassy ones have 0.15 to 0.4 of it, and some lie between.", "The hybrid's gaps of these glasses can miss those of real films by about 2 eV either way. Silica's is 9.9 eV against a measured 8.9 (Afanas'ev and Stesmans, 2000), and MgO's barriers on GaN are 2.3 eV for holes and 0.1 for electrons, against a measured 1.2 and 2.8 (Supardan and colleagues, 2019)."], "quench_ps": 14.4, "partly_crystallised": false, "density_g_cm3": 7.686, "optical_permittivity_zz": 5.241, "gap_ev": {"r2scan": 3.021, "hse06": 3.843, "dielectric_dependent_pbe0": 4.13, "dielectric_dependent_pbe0_with_vibrations": 3.85}, "cations": {"Ta": {"anions_around": 5.484, "median_bond_angstrom": 1.981}}, "largest_force_left_ev_angstrom": 0.033, "structure_from_learned_potential": {"lattice_angstrom": [[11.292, 0.0, 0.0], [0.0, 11.292, 0.0], [0.0, 0.0, 11.292]], "sites_fractional": [["Ta", 0.6989, 0.4376, 0.1357], ["O", 0.2712, 0.6245, 0.0265], ["N", 0.9275, 0.8488, 0.2351], ["O", 0.7621, 0.7294, 0.978], ["Ta", 0.2486, 0.1393, 0.6076], ["Ta", 0.4401, 0.7976, 0.3187], ["Ta", 0.1599, 0.4571, 0.4807], ["Ta", 0.4964, 0.7578, 0.8395], ["O", 0.8996, 0.6301, 0.7964], ["N", 0.3735, 0.108, 0.1323], ["N", 0.6606, 0.2873, 0.7649], ["Ta", 0.6914, 0.653, 0.5091], ["N", 0.8107, 0.9198, 0.452], ["O", 0.3353, 0.7344, 0.443], ["N", 0.9082, 0.9296, 0.9709], ["Ta", 0.1343, 0.5818, 0.9398], ["Ta", 0.5715, 0.208, 0.642], ["O", 0.59, 0.8843, 0.8792], ["Ta", 0.9696, 0.1638, 0.0348], ["O", 0.3571, 0.3916, 0.1133], ["N", 0.3818, 0.7577, 0.6987], ["O", 0.4984, 0.2377, 0.9354], ["O", 0.7705, 0.6554, 0.3621], ["N", 0.465, 0.2502, 0.2942], ["O", 0.1023, 0.1088, 0.525], ["Ta", 0.391, 0.6454, 0.5695], ["O", 0.9938, 0.4767, 0.9291], ["N", 0.0155, 0.6111, 0.3301], ["Ta", 0.4497, 0.2518, 0.0963], ["Ta", 0.0676, 0.3236, 0.8404], ["Ta", 0.7344, 0.8969, 0.9749], ["O", 0.271, 0.9916, 0.6808], ["O", 0.0102, 0.6996, 0.011], ["O", 0.3581, 0.6756, 0.2195], ["Ta", 0.9251, 0.7363, 0.3805], ["Ta", 0.0451, 0.2173, 0.3283], ["O", 0.1893, 0.8323, 0.1174], ["Ta", 0.9107, 0.5464, 0.6582], ["O", 0.7334, 0.3802, 0.2973], ["N", 0.7149, 0.4755, 0.9309], ["Ta", 0.8028, 0.991, 0.2649], ["O", 0.1927, 0.2391, 0.7545], ["O", 0.1654, 0.6956, 0.8206], ["O", 0.7074, 0.9121, 0.1376], ["O", 0.5938, 0.6388, 0.7794], ["Ta", 0.2465, 0.8435, 0.7731], ["Ta", 0.3119, 0.3907, 0.7194], ["O", 0.3488, 0.1298, 0.4829], ["O", 0.0635, 0.0323, 0.0955], ["N", 0.9333, 0.0918, 0.3564], ["O", 0.5763, 0.7558, 0.3899], ["O", 0.833, 0.2696, 0.992], ["Ta", 0.9462, 0.9908, 0.8129], ["O", 0.964, 0.3923, 0.7196], ["Ta", 0.6287, 0.2481, 0.3236], ["Ta", 0.7359, 0.9355, 0.6147], ["N", 0.9809, 0.1502, 0.8548], ["N", 0.031, 0.3711, 0.3955], ["O", 0.8987, 0.0283, 0.64], ["O", 0.6561, 0.7879, 0.6045], ["N", 0.6273, 0.2714, 0.118], ["O", 0.4731, 0.6876, 0.9834], ["O", 0.5809, 0.5314, 0.1656], ["O", 0.4591, 0.8569, 0.1556], ["O", 0.0818, 0.909, 0.7783], ["Ta", 0.9925, 0.4736, 0.2318], ["N", 0.3374, 0.8644, 0.9079], ["Ta", 0.023, 0.8622, 0.0948], ["Ta", 0.3447, 0.7834, 0.0629], ["O", 0.4679, 0.4436, 0.7614], ["Ta", 0.6403, 0.4724, 0.7725], ["N", 0.6186, 0.0503, 0.6293], ["Ta", 0.3592, 0.1127, 0.2998], ["O", 0.617, 0.2717, 0.4945], ["O", 0.8474, 0.0938, 0.147], ["O", 0.0563, 0.5582, 0.5709], ["Ta", 0.8516, 0.5853, 0.9654], ["O", 0.8676, 0.6877, 0.5515], ["O", 0.1987, 0.1663, 0.2995], ["Ta", 0.6763, 0.2307, 0.9388], ["O", 0.6712, 0.0879, 0.3216], ["N", 0.8581, 0.5235, 0.1291], ["O", 0.0433, 0.8453, 0.463], ["N", 0.1221, 0.4994, 0.131], ["O", 0.7917, 0.9063, 0.7776], ["N", 0.2871, 0.5244, 0.6131], ["N", 0.7393, 0.5133, 0.6301], ["Ta", 0.9707, 0.9913, 0.4892], ["N", 0.2056, 0.4456, 0.8437], ["N", 0.2629, 0.489, 0.3524], ["Ta", 0.282, 0.5193, 0.1907], ["O", 0.537, 0.5756, 0.5303], ["O", 0.0939, 0.2745, 0.0009], ["O", 0.2234, 0.3221, 0.5626], ["O", 0.4059, 0.232, 0.6795], ["O", 0.4043, 0.9559, 0.3517], ["O", 0.9831, 0.28, 0.1884], ["O", 0.7014, 0.0722, 0.9357]]}, "structure_after_r2scan": {"lattice_angstrom": [[11.594, 0.261, -0.12], [0.261, 11.059, 0.092], [-0.12, 0.092, 11.196]], "sites_fractional": [["Ta", 0.7089, 0.4375, 0.1524], ["O", 0.2717, 0.6176, 0.0253], ["N", 0.9289, 0.8413, 0.2374], ["O", 0.7654, 0.7293, 0.9829], ["Ta", 0.2438, 0.1452, 0.604], ["Ta", 0.4458, 0.7838, 0.3246], ["Ta", 0.1497, 0.4774, 0.4724], ["Ta", 0.4822, 0.7708, 0.8431], ["O", 0.9033, 0.6421, 0.8021], ["N", 0.3797, 0.1032, 0.1303], ["N", 0.6545, 0.2956, 0.7636], ["Ta", 0.6968, 0.6526, 0.4979], ["N", 0.8156, 0.9191, 0.4516], ["O", 0.3759, 0.7153, 0.4621], ["N", 0.9064, 0.9257, 0.9663], ["Ta", 0.1324, 0.5784, 0.9419], ["Ta", 0.5599, 0.216, 0.6432], ["O", 0.5897, 0.8851, 0.8778], ["Ta", 0.9686, 0.1687, 0.042], ["O", 0.3575, 0.3862, 0.1078], ["N", 0.3644, 0.7592, 0.7027], ["O", 0.5084, 0.2405, 0.9402], ["O", 0.7896, 0.645, 0.3583], ["N", 0.4635, 0.2424, 0.2939], ["O", 0.0991, 0.1147, 0.5146], ["Ta", 0.4178, 0.6223, 0.6021], ["O", 0.9963, 0.4746, 0.9274], ["N", 0.0334, 0.5964, 0.3452], ["Ta", 0.4561, 0.2471, 0.1014], ["Ta", 0.0691, 0.3176, 0.8404], ["Ta", 0.7341, 0.8996, 0.9704], ["O", 0.262, 0.9945, 0.679], ["O", 0.0063, 0.6962, 0.017], ["O", 0.3555, 0.6684, 0.2246], ["Ta", 0.9346, 0.7274, 0.3846], ["Ta", 0.0555, 0.2042, 0.3432], ["O", 0.1835, 0.8269, 0.1124], ["Ta", 0.9151, 0.5524, 0.6667], ["O", 0.7241, 0.386, 0.3157], ["N", 0.7179, 0.4873, 0.9144], ["Ta", 0.8084, 0.9903, 0.2649], ["O", 0.1938, 0.2336, 0.7596], ["O", 0.1555, 0.707, 0.831], ["O", 0.7104, 0.922, 0.1332], ["O", 0.5558, 0.6427, 0.7504], ["Ta", 0.237, 0.8463, 0.7742], ["Ta", 0.3026, 0.3931, 0.7103], ["O", 0.3416, 0.1325, 0.4804], ["O", 0.0586, 0.0295, 0.0968], ["N", 0.9388, 0.0831, 0.3539], ["O", 0.5935, 0.7476, 0.3707], ["O", 0.8272, 0.281, 0.0045], ["Ta", 0.9383, 0.9974, 0.8089], ["O", 0.9634, 0.3888, 0.7184], ["Ta", 0.6237, 0.2498, 0.326], ["Ta", 0.7324, 0.9372, 0.6126], ["N", 0.9743, 0.1568, 0.8589], ["N", 0.0373, 0.3648, 0.4009], ["O", 0.8838, 0.0416, 0.6377], ["O", 0.6558, 0.7911, 0.5923], ["N", 0.6295, 0.2792, 0.1272], ["O", 0.4699, 0.6869, 0.9822], ["O", 0.598, 0.5471, 0.1589], ["O", 0.4475, 0.851, 0.1575], ["O", 0.0711, 0.921, 0.7586], ["Ta", 0.0039, 0.4634, 0.2293], ["N", 0.3335, 0.8701, 0.9086], ["Ta", 0.0181, 0.856, 0.0942], ["Ta", 0.3381, 0.7783, 0.0648], ["O", 0.4613, 0.4511, 0.7264], ["Ta", 0.6421, 0.4802, 0.7592], ["N", 0.6141, 0.0561, 0.6274], ["Ta", 0.3611, 0.1055, 0.2983], ["O", 0.6014, 0.2805, 0.4967], ["O", 0.848, 0.0986, 0.1485], ["O", 0.0571, 0.5685, 0.5878], ["Ta", 0.8525, 0.5815, 0.9642], ["O", 0.866, 0.6913, 0.5526], ["O", 0.2012, 0.1566, 0.2901], ["Ta", 0.6784, 0.2424, 0.9391], ["O", 0.6799, 0.091, 0.3288], ["N", 0.8663, 0.5135, 0.1315], ["O", 0.0422, 0.8374, 0.471], ["N", 0.1243, 0.4971, 0.1261], ["O", 0.7886, 0.9072, 0.7751], ["N", 0.2847, 0.5278, 0.5972], ["N", 0.7479, 0.5202, 0.6341], ["Ta", 0.9664, 0.9877, 0.4968], ["N", 0.2003, 0.4489, 0.8377], ["N", 0.2615, 0.4761, 0.3489], ["Ta", 0.2821, 0.5134, 0.1899], ["O", 0.5561, 0.5665, 0.5201], ["O", 0.0933, 0.2718, 0.0041], ["O", 0.2072, 0.3298, 0.5676], ["O", 0.3965, 0.23, 0.6786], ["O", 0.41, 0.9469, 0.3587], ["O", 0.9891, 0.2769, 0.1963], ["O", 0.7102, 0.0811, 0.9275]]}, "run_times": ["r²SCAN and HSE06 on the channel's crystal in our DFT code (8 atoms): 8 s on 16 vCPUs (Intel Xeon).", "melt, quench and vibrations of the glass with PET-MAD, 6 runs (98 atoms): 1,614 to 2,679 s each on 4 vCPUs (AMD EPYC).", "r²SCAN relaxation of the glass in our DFT code, 6 runs (98 atoms): 198 to 735 s each on 16 vCPUs (AMD EPYC, Intel Xeon).", "levels of the glass in our DFT code, once with HSE06 and twice with dielectric-dependent PBE0, 6 runs (98 atoms): 195 to 745 s each on 16 vCPUs (AMD EPYC, Intel Xeon).", "melt and quench of the insulator on the channel with PET-MAD, 10 runs (274 atoms): 684 to 1,624 s each on 16 vCPUs (AMD EPYC, Intel Xeon).", "r²SCAN relaxation of the stack in our DFT code, 10 runs (370 atoms): 190 to 437 s each on 16 vCPUs (AMD EPYC, Intel Xeon)."]}